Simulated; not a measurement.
{"material": "amorphous Si₀.₉Ge₀.₁O₂ on InGaAs₂", "family": "amorphous insulators on silicon, germanium and other cubic channels", "design": {"channel": "InGaAs2", "host": "Si", "guest": "Ge", "share": 0.1, "nitrogen": 0}, "what": "one periodic stack of amorphous Si₀.₉Ge₀.₁O₂ and InGaAs₂(001), with two interfaces", "formula": "Ga24In24As40Ge5O118Si48", "method": "A stack is periodic, with two abrupt interfaces on InGaAs₂(001), and has no native oxide, interlayer, hydrogen or fixed charge. Both of the channel's faces end in Ga and In. The insulator has just enough extra anions to take the electrons of the faces' cut bonds. The channel is an unstrained, ordered cell of eight atoms, and not a random alloy. The insulator was melted and quenched between the faces by the learned potential PET-MAD, with every mass set to 25 u, under restraints that keep the channel whole, its back bonds free of anions, the anions apart and the film unpolarised. Then r²SCAN relaxed it for up to about eight steps at one k-point, with the channel's inner planes held, and lined up the two sides by the potentials at their atoms. The insulator's edges are medians over 6 cells of the glass alone, which PET-MAD quenched and r²SCAN relaxed. They are from PBE0 with 1/ε∞ of exact exchange, in one snapshot of PET-MAD's zero-point and 300 K vibrations. The channel's edges are HSE06's at r²SCAN's lattice, with the valence edge raised as spin–orbit coupling raises r²SCAN's. The code is our DFT code, but for the channel's lattice and spin–orbit shift and the glass's ε∞, which are VASP's.", "check_against_measurements": {"summary": "This method failed its check, against internal photoemission from one group on 12 channels and photoemission from seven groups on silicon. Between channels, a change in the insulator's conduction edge over the channel's valence edge was 0.68 eV off (root mean square), where 0.5 was allowed and predicting no change gives 0.70. A change of insulator was 0.69 eV off for electrons, against 0.64, and 0.87 for holes, against 0.92. Without silica, both were about twice as far off as predicting no change. Against internal photoemission, the conduction edges of insulators other than silica lay 0.5 eV too low on silicon, on average, and 0.5 eV too high on germanium. Barriers for holes were 0.7 eV too high on average, and Al₂O₃'s and HfO₂'s on silicon 0.9 to 2.3 eV too high. Nine of the alloy channels weren't compared, SiGe among them. The channel's gap, which the barrier for electrons subtracts, is unchecked, as are the density, the permittivity and the bonds.", "properties": {}}, "caveats": ["The potential feels no long-range field, and it sets where the ions near the interface end up, and so the interface's dipole. Melting eight pairs again in r²SCAN moved their mean barriers by up to 0.7 eV, and the standard errors leave that out.", "A stack has a gap if r²SCAN gives it over 0.3 eV at its one k-point. The others are averaged in, and the mean is unsound if they are the majority.", "By our own rule, a cell is partly crystallised if its cations' strongest Bragg peak is over half a perfect crystal's. Glassy ones have 0.15 to 0.4 of it, and some lie between.", "The hybrid's gaps of these glasses can miss those of real films by about 2 eV either way. Silica's is 9.9 eV against a measured 8.9 (Afanas'ev and Stesmans, 2000)."], "this_stack": {"electron_barrier_ev": 3.645, "hole_barrier_ev": 5.077, "r2scan_gap_at_one_k_point_ev": 0.109}, "mean_of_all_stacks": {"electron_barrier_ev": 4.297, "hole_barrier_ev": 4.426, "percent_with_a_gap": 50.0}, "partly_crystallised": false, "strongest_bragg_peak_of_the_cations": 0.235, "mean_atom_of_the_channel_faces": {"bonds_to_insulator_anions": 2.062, "bonds_to_insulator_cations": 0.062, "bonds_along_the_face": 0.0, "share_with_under_four_bonds": 0.0}, "largest_force_left_ev_angstrom": 0.189, "quench_ps": 13.8, "structure_from_learned_potential": {"lattice_angstrom": [[11.782, 0.0, 0.0], [0.0, 11.782, 0.0], [0.0, 0.0, 34.099]], "sites_fractional": [["Ga", 0.0128, 0.0072, 0.4366], ["In", 0.2537, 0.2557, 0.4196], ["Ga", 0.9745, 0.5113, 0.4402], ["In", 0.2787, 0.7758, 0.4325], ["Ga", 0.52, 0.9813, 0.4269], ["In", 0.7723, 0.2986, 0.4329], ["Ga", 0.5223, 0.5151, 0.4314], ["In", 0.7234, 0.7391, 0.4342], ["As", 0.1066, 0.3896, 0.3896], ["As", 0.4029, 0.1259, 0.3857], ["As", 0.1184, 0.877, 0.3912], ["As", 0.39, 0.6303, 0.3893], ["As", 0.6167, 0.3802, 0.3851], ["As", 0.8863, 0.1319, 0.3946], ["As", 0.6246, 0.866, 0.3818], ["As", 0.8852, 0.6381, 0.3908], ["Ga", 0.0018, 0.2513, 0.3476], ["In", 0.253, 0.0034, 0.3467], ["Ga", 0.0034, 0.7512, 0.3472], ["In", 0.2509, 0.5041, 0.3468], ["Ga", 0.5075, 0.2548, 0.3437], ["In", 0.7601, 0.0101, 0.3466], ["Ga", 0.4984, 0.7466, 0.3433], ["In", 0.7563, 0.5089, 0.347], ["As", 0.1151, 0.125, 0.3023], ["As", 0.385, 0.375, 0.3023], ["As", 0.1151, 0.625, 0.3023], ["As", 0.385, 0.875, 0.3023], ["As", 0.6151, 0.125, 0.3023], ["As", 0.885, 0.375, 0.3023], ["As", 0.6151, 0.625, 0.3023], ["As", 0.885, 0.875, 0.3023], ["Ga", 0.0, 0.0, 0.2591], ["In", 0.25, 0.25, 0.2591], ["Ga", 0.0, 0.5, 0.2591], ["In", 0.25, 0.75, 0.2591], ["Ga", 0.5, 0.0, 0.2591], ["In", 0.75, 0.25, 0.2591], ["Ga", 0.5, 0.5, 0.2591], ["In", 0.75, 0.75, 0.2591], ["As", 0.1151, 0.375, 0.2159], ["As", 0.385, 0.125, 0.2159], ["As", 0.1151, 0.875, 0.2159], ["As", 0.385, 0.625, 0.2159], ["As", 0.6151, 0.375, 0.2159], ["As", 0.885, 0.125, 0.2159], ["As", 0.6151, 0.875, 0.2159], ["As", 0.885, 0.625, 0.2159], ["Ga", 0.0, 0.25, 0.1728], ["In", 0.25, 0.0, 0.1728], ["Ga", 0.0, 0.75, 0.1728], ["In", 0.25, 0.5, 0.1728], ["Ga", 0.5, 0.25, 0.1728], ["In", 0.75, 0.0, 0.1728], ["Ga", 0.5, 0.75, 0.1728], ["In", 0.75, 0.5, 0.1728], ["As", 0.1151, 0.125, 0.1296], ["As", 0.385, 0.375, 0.1296], ["As", 0.1151, 0.625, 0.1296], ["As", 0.385, 0.875, 0.1296], ["As", 0.6151, 0.125, 0.1296], ["As", 0.885, 0.375, 0.1296], ["As", 0.6151, 0.625, 0.1296], ["As", 0.885, 0.875, 0.1296], ["Ga", 0.9907, 0.0063, 0.0842], ["In", 0.2574, 0.2388, 0.0881], ["Ga", 0.001, 0.4979, 0.0904], ["In", 0.2563, 0.7461, 0.083], ["Ga", 0.5132, 0.99, 0.087], ["In", 0.7501, 0.2504, 0.084], ["Ga", 0.4954, 0.5087, 0.0875], ["In", 0.7567, 0.746, 0.0846], ["As", 0.1277, 0.3821, 0.0523], ["As", 0.3823, 0.0974, 0.0482], ["As", 0.0947, 0.8593, 0.046], ["As", 0.4104, 0.6339, 0.0376], ["As", 0.6029, 0.3819, 0.0463], ["As", 0.8947, 0.1468, 0.0362], ["As", 0.6486, 0.8927, 0.039], ["As", 0.8779, 0.5953, 0.0455], ["Ga", 0.033, 0.2867, 0.9979], ["In", 0.2304, 0.984, 0.0062], ["Ga", 0.0113, 0.7012, 0.0048], ["In", 0.2646, 0.4907, 0.0064], ["Ga", 0.4671, 0.2553, 0.0135], ["In", 0.7862, 0.0156, 0.9848], ["Ga", 0.5737, 0.7521, 0.9942], ["In", 0.7646, 0.4499, 0.9965], ["O", 0.9658, 0.9418, 0.8941], ["O", 0.5982, 0.4323, 0.7892], ["Si", 0.474, 0.4267, 0.5209], ["O", 0.2707, 0.8358, 0.9774], ["O", 0.82, 0.5372, 0.9367], ["O", 0.2409, 0.9283, 0.7859], ["Si", 0.5611, 0.1936, 0.4992], ["O", 0.0304, 0.1997, 0.5908], ["Si", 0.758, 0.7804, 0.5331], ["O", 0.2962, 0.6247, 0.7818], ["O", 0.2571, 0.7017, 0.4845], ["O", 0.7958, 0.006, 0.6346], ["Si", 0.8681, 0.4968, 0.6186], ["O", 0.8843, 0.9822, 0.7031], ["O", 0.6446, 0.3744, 0.8575], ["Si", 0.4226, 0.6806, 0.7834], ["Si", 0.9844, 0.8797, 0.5242], ["O", 0.8261, 0.9003, 0.8401], ["O", 0.9154, 0.6956, 0.839], ["O", 0.7259, 0.9948, 0.9288], ["O", 0.0765, 0.9876, 0.7391], ["O", 0.1471, 0.9583, 0.9342], ["Si", 0.8074, 0.7683, 0.8543], ["O", 0.019, 0.0325, 0.8266], ["O", 0.8967, 0.3522, 0.9017], ["Si", 0.5111, 0.3769, 0.6772], ["Ge", 0.2338, 0.754, 0.6781], ["Si", 0.7752, 0.3414, 0.6773], ["Si", 0.2982, 0.4573, 0.8819], ["Ge", 0.976, 0.6817, 0.7928], ["O", 0.26, 0.0332, 0.5047], ["Si", 0.5758, 0.6929, 0.8567], ["Ge", 0.7735, 0.662, 0.7207], ["O", 0.7415, 0.5099, 0.6001], ["O", 0.8033, 0.3126, 0.7225], ["O", 0.9411, 0.6159, 0.6189], ["O", 0.6762, 0.8883, 0.5411], ["Si", 0.2069, 0.5383, 0.8028], ["O", 0.2083, 0.1134, 0.859], ["O", 0.3024, 0.5674, 0.6023], ["Si", 0.1338, 0.2238, 0.6853], ["Si", 0.3141, 0.0183, 0.6808], ["Si", 0.2465, 0.4956, 0.5656], ["O", 0.2057, 0.4099, 0.7856], ["O", 0.0465, 0.8077, 0.7814], ["O", 0.2085, 0.7968, 0.726], ["Si", 0.9687, 0.0666, 0.7272], ["O", 0.1108, 0.3081, 0.6492], ["O", 0.4638, 0.9394, 0.5243], ["O", 0.3018, 0.1779, 0.9277], ["O", 0.882, 0.8209, 0.5492], ["O", 0.0051, 0.1417, 0.927], ["O", 0.2425, 0.9054, 0.6574], ["O", 0.0349, 0.5314, 0.9154], ["O", 0.6197, 0.9507, 0.4679], ["Si", 0.9117, 0.9976, 0.8553], ["O", 0.5783, 0.211, 0.8077], ["Si", 0.7202, 0.1168, 0.6455], ["O", 0.0229, 0.9985, 0.6433], ["Si", 0.2411, 0.2415, 0.9646], ["O", 0.5071, 0.9907, 0.9219], ["Si", 0.0151, 0.0012, 0.9332], ["O", 0.4849, 0.783, 0.9539], ["O", 0.0576, 0.596, 0.4736], ["O", 0.8513, 0.4492, 0.6633], ["O", 0.4743, 0.6625, 0.8267], ["O", 0.3327, 0.8619, 0.9035], ["O", 0.1035, 0.1673, 0.524], ["O", 0.4375, 0.4716, 0.6544], ["O", 0.4242, 0.0391, 0.6539], ["O", 0.8886, 0.3993, 0.4586], ["Si", 0.568, 0.4513, 0.8868], ["O", 0.445, 0.0286, 0.7972], ["O", 0.4562, 0.1156, 0.4781], ["Si", 0.0845, 0.101, 0.564], ["Si", 0.1271, 0.3126, 0.7661], ["Si", 0.2268, 0.8429, 0.933], ["Si", 0.9008, 0.9473, 0.6574], ["O", 0.6451, 0.2362, 0.4664], ["O", 0.6988, 0.6826, 0.5596], ["O", 0.0346, 0.247, 0.8498], ["O", 0.1479, 0.1908, 0.7881], ["O", 0.1057, 0.6868, 0.6669], ["Si", 0.9322, 0.4526, 0.9315], ["O", 0.1764, 0.2991, 0.722], ["O", 0.7007, 0.6809, 0.9729], ["O", 0.694, 0.5336, 0.7287], ["O", 0.1787, 0.149, 0.9929], ["O", 0.4333, 0.4522, 0.8778], ["Si", 0.6288, 0.2707, 0.9447], ["O", 0.5704, 0.4979, 0.5462], ["O", 0.3521, 0.4446, 0.5422], ["O", 0.6914, 0.7252, 0.8332], ["O", 0.6438, 0.593, 0.4438], ["Si", 0.1037, 0.142, 0.8299], ["O", 0.4596, 0.4592, 0.4757], ["Si", 0.4664, 0.8602, 0.916], ["O", 0.9906, 0.338, 0.7665], ["O", 0.6212, 0.0997, 0.5275], ["O", 0.1373, 0.3286, 0.9575], ["O", 0.358, 0.6867, 0.6629], ["O", 0.3369, 0.3218, 0.9884], ["O", 0.2268, 0.1223, 0.6774], ["O", 0.2583, 0.3271, 0.8763], ["Si", 0.1385, 0.6635, 0.5037], ["O", 0.1282, 0.1118, 0.4475], ["O", 0.9523, 0.9677, 0.9727], ["O", 0.383, 0.9231, 0.4511], ["O", 0.601, 0.0357, 0.8561], ["O", 0.5306, 0.6195, 0.6093], ["O", 0.6085, 0.1385, 0.6167], ["O", 0.6447, 0.3725, 0.6668], ["O", 0.0938, 0.7979, 0.6046], ["O", 0.941, 0.4064, 0.9767], ["O", 0.018, 0.9818, 0.5569], ["Si", 0.6223, 0.0501, 0.9041], ["Si", 0.0651, 0.328, 0.6043], ["Si", 0.8682, 0.2733, 0.7622], ["O", 0.357, 0.9851, 0.7243], ["O", 0.257, 0.5203, 0.9232], ["Si", 0.5995, 0.9686, 0.515], ["O", 0.016, 0.165, 0.6984], ["O", 0.6328, 0.1013, 0.6839], ["O", 0.4258, 0.8145, 0.7713], ["O", 0.5416, 0.2021, 0.9722], ["Si", 0.5756, 0.4966, 0.7485], ["O", 0.079, 0.5796, 0.797], ["O", 0.792, 0.743, 0.9009], ["Si", 0.1906, 0.1454, 0.4887], ["O", 0.4604, 0.2518, 0.6667], ["O", 0.1939, 0.0443, 0.5896], ["O", 0.4196, 0.1686, 0.8594], ["O", 0.8772, 0.6405, 0.7586], ["Si", 0.3001, 0.1956, 0.8803], ["O", 0.1683, 0.3906, 0.5817], ["O", 0.1326, 0.6051, 0.9812], ["O", 0.2402, 0.5346, 0.8486], ["O", 0.5069, 0.2932, 0.5255], ["O", 0.9133, 0.811, 0.6518], ["O", 0.8485, 0.118, 0.8665], ["O", 0.8972, 0.1358, 0.7603], ["Si", 0.3861, 0.0002, 0.4917], ["O", 0.7808, 0.75, 0.4888], ["Si", 0.8078, 0.6795, 0.9428], ["O", 0.5839, 0.397, 0.9302], ["Si", 0.3716, 0.9414, 0.7706], ["Ge", 0.1317, 0.9367, 0.6166], ["O", 0.9245, 0.7247, 0.9615], ["O", 0.5018, 0.4063, 0.7231], ["O", 0.6032, 0.5841, 0.8846], ["O", 0.8019, 0.2262, 0.6516], ["Si", 0.4099, 0.5871, 0.6307], ["O", 0.0794, 0.7819, 0.5195], ["O", 0.6367, 0.1873, 0.9072], ["Si", 0.6335, 0.5762, 0.5783], ["Si", 0.1399, 0.8785, 0.7581], ["Ge", 0.9411, 0.2183, 0.8881], ["O", 0.1587, 0.7288, 0.9181], ["O", 0.5381, 0.8035, 0.8806], ["Si", 0.5236, 0.1341, 0.6552], ["Si", 0.6524, 0.3265, 0.8129], ["O", 0.7453, 0.2939, 0.9678], ["O", 0.9514, 0.4041, 0.5985], ["O", 0.2639, 0.2552, 0.4791], ["O", 0.9642, 0.9448, 0.483], ["O", 0.1664, 0.5824, 0.5418], ["Si", 0.1438, 0.5993, 0.9329], ["Si", 0.5114, 0.1086, 0.8299], ["O", 0.7829, 0.301, 0.7985], ["O", 0.5016, 0.612, 0.7531], ["Si", 0.0092, 0.7245, 0.6343]]}, "structure_after_r2scan": {"lattice_angstrom": [[11.782, 0.0, 0.0], [0.0, 11.782, 0.0], [0.0, 0.0, 34.099]], "sites_fractional": [["Ga", 0.01, 0.9999, 0.4338], ["In", 0.2479, 0.2464, 0.4208], ["Ga", 0.9836, 0.503, 0.4394], ["In", 0.279, 0.7782, 0.4349], ["Ga", 0.5214, 0.9827, 0.4277], ["In", 0.7733, 0.287, 0.4337], ["Ga", 0.5198, 0.5111, 0.4293], ["In", 0.7336, 0.7395, 0.4352], ["As", 0.107, 0.3855, 0.3901], ["As", 0.4011, 0.1229, 0.3869], ["As", 0.1209, 0.873, 0.3903], ["As", 0.3838, 0.6314, 0.3895], ["As", 0.6097, 0.3624, 0.3866], ["As", 0.8869, 0.1292, 0.3933], ["As", 0.6245, 0.8652, 0.3831], ["As", 0.8982, 0.6428, 0.3931], ["Ga", 0.9987, 0.2532, 0.3467], ["In", 0.2524, 0.0019, 0.347], ["Ga", 0.0058, 0.7525, 0.3458], ["In", 0.2487, 0.5025, 0.347], ["Ga", 0.5012, 0.2485, 0.3427], ["In", 0.7568, 0.0079, 0.3466], ["Ga", 0.4967, 0.7465, 0.3442], ["In", 0.7255, 0.5352, 0.3629], ["As", 0.1151, 0.125, 0.3023], ["As", 0.385, 0.375, 0.3023], ["As", 0.1151, 0.625, 0.3023], ["As", 0.385, 0.875, 0.3023], ["As", 0.6151, 0.125, 0.3023], ["As", 0.885, 0.375, 0.3023], ["As", 0.6151, 0.625, 0.3023], ["As", 0.885, 0.875, 0.3023], ["Ga", 0.0, 0.0, 0.2591], ["In", 0.25, 0.25, 0.2591], ["Ga", 0.0, 0.5, 0.2591], ["In", 0.25, 0.75, 0.2591], ["Ga", 0.5, 0.0, 0.2591], ["In", 0.75, 0.25, 0.2591], ["Ga", 0.5, 0.5, 0.2591], ["In", 0.75, 0.75, 0.2591], ["As", 0.1151, 0.375, 0.2159], ["As", 0.385, 0.125, 0.2159], ["As", 0.1151, 0.875, 0.2159], ["As", 0.385, 0.625, 0.2159], ["As", 0.6151, 0.375, 0.2159], ["As", 0.885, 0.125, 0.2159], ["As", 0.6151, 0.875, 0.2159], ["As", 0.885, 0.625, 0.2159], ["Ga", 0.0, 0.25, 0.1728], ["In", 0.25, 0.0, 0.1728], ["Ga", 0.0, 0.75, 0.1728], ["In", 0.25, 0.5, 0.1728], ["Ga", 0.5, 0.25, 0.1728], ["In", 0.75, 0.0, 0.1728], ["Ga", 0.5, 0.75, 0.1728], ["In", 0.75, 0.5, 0.1728], ["As", 0.1151, 0.125, 0.1296], ["As", 0.385, 0.375, 0.1296], ["As", 0.1151, 0.625, 0.1296], ["As", 0.385, 0.875, 0.1296], ["As", 0.6151, 0.125, 0.1296], ["As", 0.885, 0.375, 0.1296], ["As", 0.6151, 0.625, 0.1296], ["As", 0.885, 0.875, 0.1296], ["Ga", 0.9894, 0.0068, 0.0835], ["In", 0.2551, 0.2407, 0.0881], ["Ga", 0.9989, 0.4995, 0.0897], ["In", 0.253, 0.7477, 0.0828], ["Ga", 0.513, 0.9905, 0.0866], ["In", 0.7487, 0.2511, 0.0836], ["Ga", 0.4943, 0.509, 0.0869], ["In", 0.7547, 0.7477, 0.0843], ["As", 0.1236, 0.3818, 0.0511], ["As", 0.3771, 0.0951, 0.0484], ["As", 0.0881, 0.8559, 0.0452], ["As", 0.4045, 0.6326, 0.0367], ["As", 0.5971, 0.3784, 0.0455], ["As", 0.8894, 0.145, 0.0348], ["As", 0.6435, 0.8911, 0.0382], ["As", 0.8712, 0.5938, 0.0448], ["Ga", 0.0222, 0.2894, 0.9973], ["In", 0.2276, 0.9792, 0.006], ["Ga", 0.0023, 0.6993, 0.0031], ["In", 0.259, 0.4888, 0.004], ["Ga", 0.4587, 0.2519, 0.0126], ["In", 0.7745, 0.0136, 0.9835], ["Ga", 0.5632, 0.7469, 0.9947], ["In", 0.753, 0.4524, 0.995], ["O", 0.9517, 0.9374, 0.8925], ["O", 0.5889, 0.4354, 0.7897], ["Si", 0.4655, 0.4389, 0.5222], ["O", 0.2571, 0.8304, 0.9757], ["O", 0.809, 0.5358, 0.9342], ["O", 0.2238, 0.931, 0.7867], ["Si", 0.5544, 0.2033, 0.5008], ["O", 0.0089, 0.1964, 0.5861], ["Si", 0.728, 0.7745, 0.5331], ["O", 0.2788, 0.6243, 0.782], ["O", 0.2525, 0.6988, 0.4857], ["O", 0.77, 0.9947, 0.6369], ["Si", 0.8514, 0.4902, 0.6197], ["O", 0.8632, 0.9803, 0.7053], ["O", 0.6298, 0.375, 0.8579], ["Si", 0.4043, 0.6813, 0.7845], ["Si", 0.9665, 0.8707, 0.5194], ["O", 0.812, 0.8971, 0.8385], ["O", 0.8964, 0.6902, 0.8379], ["O", 0.712, 0.9962, 0.9272], ["O", 0.0585, 0.9865, 0.7391], ["O", 0.1347, 0.9536, 0.9314], ["Si", 0.7914, 0.7662, 0.8537], ["O", 0.0043, 0.0302, 0.825], ["O", 0.8867, 0.3496, 0.9006], ["Si", 0.4937, 0.3723, 0.6793], ["Ge", 0.2134, 0.7494, 0.6805], ["Si", 0.7563, 0.3332, 0.6783], ["Si", 0.2829, 0.4541, 0.8807], ["Ge", 0.9601, 0.6814, 0.7922], ["O", 0.2583, 0.0313, 0.5061], ["Si", 0.5601, 0.6933, 0.8571], ["Ge", 0.7333, 0.6867, 0.7336], ["O", 0.7246, 0.5107, 0.6024], ["O", 0.7813, 0.3095, 0.724], ["O", 0.922, 0.6097, 0.6219], ["O", 0.6802, 0.9013, 0.5419], ["Si", 0.1893, 0.5363, 0.802], ["O", 0.1946, 0.1116, 0.8567], ["O", 0.2873, 0.5585, 0.6038], ["Si", 0.1117, 0.2204, 0.684], ["Si", 0.2919, 0.0155, 0.6813], ["Si", 0.232, 0.494, 0.5655], ["O", 0.1891, 0.4095, 0.7834], ["O", 0.0297, 0.8095, 0.7835], ["O", 0.1889, 0.7967, 0.7276], ["Si", 0.9498, 0.0654, 0.728], ["O", 0.0907, 0.2986, 0.6461], ["O", 0.4659, 0.9465, 0.5253], ["O", 0.2898, 0.1751, 0.9258], ["O", 0.8648, 0.7903, 0.5355], ["O", 0.9943, 0.1369, 0.9249], ["O", 0.2202, 0.901, 0.6583], ["O", 0.0245, 0.5284, 0.9139], ["O", 0.6217, 0.9696, 0.4692], ["Si", 0.8976, 0.9947, 0.8541], ["O", 0.5635, 0.2134, 0.8066], ["Si", 0.6967, 0.107, 0.6478], ["O", 0.9962, 0.9932, 0.6438], ["Si", 0.232, 0.2363, 0.9638], ["O", 0.4923, 0.9943, 0.9205], ["Si", 0.0031, 0.9965, 0.9315], ["O", 0.477, 0.7894, 0.9548], ["O", 0.0509, 0.5964, 0.4746], ["O", 0.8368, 0.4352, 0.6632], ["O", 0.4557, 0.6657, 0.8278], ["O", 0.3229, 0.8587, 0.9026], ["O", 0.0816, 0.1468, 0.5204], ["O", 0.4177, 0.4648, 0.6565], ["O", 0.4006, 0.0356, 0.6537], ["O", 0.8764, 0.407, 0.4557], ["Si", 0.5512, 0.4506, 0.8868], ["O", 0.4309, 0.0303, 0.7958], ["O", 0.4498, 0.1249, 0.4805], ["Si", 0.0525, 0.0881, 0.5612], ["Si", 0.1098, 0.3118, 0.7645], ["Si", 0.2148, 0.8395, 0.9312], ["Si", 0.877, 0.9406, 0.6601], ["O", 0.6405, 0.2476, 0.4688], ["O", 0.6763, 0.6955, 0.5678], ["O", 0.0194, 0.2446, 0.8482], ["O", 0.1308, 0.1895, 0.7861], ["O", 0.0861, 0.6825, 0.669], ["Si", 0.921, 0.4509, 0.9302], ["O", 0.1556, 0.2987, 0.7197], ["O", 0.69, 0.6755, 0.9722], ["O", 0.6768, 0.5437, 0.729], ["O", 0.1752, 0.1419, 0.992], ["O", 0.4179, 0.4496, 0.8756], ["Si", 0.6175, 0.2709, 0.9437], ["O", 0.5545, 0.5066, 0.5507], ["O", 0.3374, 0.4518, 0.5394], ["O", 0.675, 0.7224, 0.8324], ["O", 0.6423, 0.5993, 0.4174], ["Si", 0.0886, 0.1402, 0.8283], ["O", 0.4719, 0.4856, 0.4782], ["Si", 0.4557, 0.8621, 0.9162], ["O", 0.9734, 0.3377, 0.7653], ["O", 0.6158, 0.1123, 0.53], ["O", 0.127, 0.3225, 0.9568], ["O", 0.3364, 0.6809, 0.665], ["O", 0.3292, 0.3181, 0.9865], ["O", 0.2033, 0.1173, 0.6766], ["O", 0.2423, 0.3247, 0.8746], ["Si", 0.1317, 0.6651, 0.5046], ["O", 0.1291, 0.0992, 0.4462], ["O", 0.9395, 0.9635, 0.9709], ["O", 0.3846, 0.926, 0.4527], ["O", 0.5869, 0.0369, 0.8547], ["O", 0.5129, 0.6186, 0.6149], ["O", 0.5866, 0.133, 0.6188], ["O", 0.6266, 0.3681, 0.6677], ["O", 0.0645, 0.7936, 0.6062], ["O", 0.9312, 0.4082, 0.9757], ["O", 0.9765, 0.9753, 0.5527], ["Si", 0.6082, 0.0522, 0.9029], ["Si", 0.0473, 0.3226, 0.6013], ["Si", 0.8512, 0.2725, 0.763], ["O", 0.3369, 0.984, 0.7244], ["O", 0.2459, 0.5171, 0.9223], ["Si", 0.6001, 0.9812, 0.5164], ["O", 0.9946, 0.1625, 0.6982], ["O", 0.6087, 0.0917, 0.6859], ["O", 0.4066, 0.8145, 0.7714], ["O", 0.5366, 0.198, 0.9721], ["Si", 0.5612, 0.4989, 0.7493], ["O", 0.062, 0.5783, 0.7951], ["O", 0.7769, 0.7426, 0.9002], ["Si", 0.1814, 0.1363, 0.489], ["O", 0.4419, 0.2469, 0.67], ["O", 0.1596, 0.0294, 0.587], ["O", 0.4048, 0.1695, 0.8576], ["O", 0.866, 0.646, 0.7555], ["Si", 0.2851, 0.1937, 0.8788], ["O", 0.1522, 0.3865, 0.5793], ["O", 0.1228, 0.6028, 0.9798], ["O", 0.222, 0.5307, 0.8478], ["O", 0.4969, 0.3052, 0.5253], ["O", 0.8909, 0.8036, 0.6562], ["O", 0.8348, 0.1151, 0.8653], ["O", 0.8801, 0.1353, 0.7613], ["Si", 0.3858, 0.0056, 0.4929], ["O", 0.6922, 0.7242, 0.4917], ["Si", 0.7964, 0.6768, 0.9417], ["O", 0.5653, 0.3959, 0.9301], ["Si", 0.3542, 0.9421, 0.771], ["Ge", 0.1079, 0.9298, 0.6192], ["O", 0.9141, 0.7211, 0.9599], ["O", 0.4887, 0.4058, 0.7248], ["O", 0.5854, 0.5839, 0.8848], ["O", 0.7797, 0.2149, 0.654], ["Si", 0.3904, 0.5816, 0.6337], ["O", 0.0752, 0.7867, 0.5187], ["O", 0.6227, 0.1893, 0.9055], ["Si", 0.6161, 0.5819, 0.5837], ["Si", 0.1221, 0.8799, 0.7596], ["Ge", 0.9282, 0.2148, 0.8871], ["O", 0.148, 0.7251, 0.9158], ["O", 0.5292, 0.8053, 0.8811], ["Si", 0.5014, 0.1286, 0.6572], ["Si", 0.6386, 0.3276, 0.8135], ["O", 0.7356, 0.2979, 0.965], ["O", 0.9346, 0.4019, 0.5972], ["O", 0.2467, 0.2521, 0.4808], ["O", 0.9475, 0.9294, 0.4768], ["O", 0.1539, 0.5862, 0.5435], ["Si", 0.1324, 0.5968, 0.9317], ["Si", 0.4974, 0.11, 0.8288], ["O", 0.7694, 0.3014, 0.8], ["O", 0.4845, 0.6122, 0.7546], ["Si", 0.987, 0.719, 0.6375]]}, "definitions": "The barrier for holes is the channel's valence edge less the insulator's, and that for electrons is the insulator's conduction edge less the channel's. By our own rule, the glass's valence edge passes over one filled level for every 20 anions, which in oxides usually puts it 0.2 to 0.7 eV under the highest, and with nitrogen can put it further. Its conduction edge passes over up to as many empty levels that are spread over fewer than ten atoms.", "run_times": ["r²SCAN and HSE06 on the channel's crystal in our DFT code (8 atoms): 279 s on 16 vCPUs (AMD EPYC).", "melt, quench and vibrations of the glass with PET-MAD, 6 runs (117 atoms): 914 to 1,904 s each on 4 vCPUs (AMD EPYC, Intel Xeon).", "r²SCAN relaxation of the glass in our DFT code, 6 runs (117 atoms): 102 to 720 s each on 16 vCPUs (AMD EPYC, Intel Xeon).", "levels of the glass in our DFT code, once with HSE06 and twice with dielectric-dependent PBE0, 6 runs (117 atoms): 226 to 558 s each on 16 vCPUs (AMD EPYC, Intel Xeon).", "melt and quench of the insulator on the channel with PET-MAD, 10 runs (259 atoms): 670 to 1,836 s each on 16 vCPUs (AMD EPYC, Intel Xeon).", "r²SCAN relaxation of the stack in our DFT code, 10 runs (259 atoms): 249 to 526 s each on 16 vCPUs (AMD EPYC, Intel Xeon)."]}